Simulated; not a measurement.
{"formula": "Sr2InN", "space_group": "P2_1/m", "property": "Bader charges", "method": {"name": "r²SCAN+rVV10, with Bader's analysis of the density", "program": "our DFT code", "known_error": "In our tests on over 100 crystals, our DFT code's and VASP's mean charges of an element differed by 0.01 e in the median, and by about 0.3 e at most, in perchlorates, where our DFT code's match a calculation with all the electrons."}, "notes": ["A Bader charge is not an oxidation state: in a salt it's usually smaller, and in an alloy it also counts how the atoms share the space.", "Our own script averages the atoms' charges, and gives any maximum of the density on a bond between two like atoms of a non-metal or metalloid to those atoms.", "Electrons between the atoms, as in an electride, count as an atom's unless the density has a maximum there."], "caution": "The crystal's structure or ground state is in some doubt; see the notes after the results.", "values": {"mean_charges_e": {"Sr": 1.34, "In": -0.71, "N": -1.96}, "mean_basin_volumes_Å3": {"Sr": 20.9, "In": 45.5, "N": 21.3}}, "structure": {"cell": {"a": 6.493, "b": 3.825, "c": 9.226, "beta": 108.33}, "sites": [["Sr", "2e", 0.007, 0.25, 0.3381], ["Sr", "2e", 0.4794, 0.25, 0.6502], ["In", "2e", 0.3183, 0.25, 1.0023], ["N", "2e", 0.7571, 0.25, 0.5084]], "relaxed_in": "r²SCAN+rVV10", "starting_structure": "a calculated one from the Alexandria database"}, "ground_state": {"method": "r²SCAN+rVV10", "program": "our DFT code", "energy_above_hull_meV_per_atom": 81, "magnetic_order": "antiferromagnetic"}, "notes_on_the_results": {"notes": ["The remaining notes are on the crystal's structure and ground state.", "Another structure of this formula, one built by analogy with a form of Ca₂InN, in space group Cmcm, lies 61 meV per atom below the crystal.", "Only some starts reach its moments, and DFT often gives such a metal moments that the real one lacks, so this one's may not be real."]}, "run_times": {"this_property": ["Our DFT code, r²SCAN+rVV10 single point with Bader charges, 2 runs (8 atoms, 432 k-points, spin-polarised): 36 s to 2.2 min each on 16 vCPUs."]}}